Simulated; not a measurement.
{"series": "Wet etching of GaF₂(H₂O)–OGa(OH)₂(H₂O), with 3 further water molecules", "what_changes": "the etchant", "about": "These values are gathered from the members' own records, and the series may have further members that aren't given here. A pair of members is compared in the methods that have both. The methods disagree on it if two put it in opposite orders, each by more than any stated margin, and it's otherwise too close to tell if one is within that margin. Signs are counted likewise. A percentage is null where the mean size is within the margin. Agreement between methods doesn't show that they're right.", "quantities": [{"quantity": "the free-energy barrier at 25 °C, in kJ/mol, as the largest rise from the separate reactants, their complex or an intermediate", "methods_and_checks": ["Each cluster is a free molecule, whose name gives the bond that breaks after a dash, or as atoms 1 and 2 of its SMILES, and one step's rate isn't a film's etch rate. The functionals' values are def2-TZVPD single points by PySCF 2.15.1, in SMD water unless another continuum is named, on B3LYP-D4's structures, which a learned potential proposed, and with B3LYP-D4's vibrations. Any CCSD(T) is Psi4 1.11's DLPNO, with MP2's correction to the basis limit and ωB97M-V's solvation. The separate reactants are the cluster alone, and the etchant with its waters, each at 1 mol/L but for water, which is pure. Every method's barrier is along the path whose top is the lowest found by ωB97M-V, though it may start from a minimum beside that path, and every method's highest free energy is on that same path, which needn't be the lowest by the other methods. These calculations missed their check against measurements. ωB97M-V's barriers are 13 kJ/mol (17%) off on average for molecules in water, and order 49 of 53 clearly different pairs rightly, but its differences are about as far off as the measured ones are large. Against films' etch rates it's 27 kJ/mol (30%) off for Si, Ge and their compounds, and 44 (54%) too low for metals' oxides. It orders only 24 of 35 clear pairs of films rightly, and wrongly makes nitride faster than silica in dilute HF, and Ge slower than Si in H₂O₂.", "A metal starts with at most four neighbours here, fewer than it has in many solids, and so may react far more easily than its film. Its levels include its uptake of water, which is taken to be fast, so they aren't like for like with a nonmetal's. It can take up only the case's own few waters, which it shares with any second metal, so it may still have too few.", {"for": ["OH⁻", "H₃O⁺ (hydrolysis)"], "about": "Water's own path also runs in such a bath, so a barrier above water's doesn't mean that this etchant slows the step."}, {"for": ["HF with H₃O⁺", "HCl"], "about": "The etchant's parts start together, and the cost of bringing them together from a dilute bath is left out."}], "members": [{"member": "water", "note": "Hydrolysis. The cluster's form has OH(Ga) and OH(Ga)(Ga) in place of the named form's O(Ga)(Ga) and OH₂(Ga), since none was found that is clearly lower by ωB97M-V.", "ωB97M-V": 41.5, "PBE0-D3(BJ)": 32.2, "r²SCAN-D4": 35.4, "LC-ωPBE-D3(BJ)": 36.8, "ωB97M-V in C-PCM": 41.4}, {"member": "OH⁻", "note": "Hydrolysis. The cluster's form has OH(Ga) and OH(Ga)(Ga) in place of the named form's O(Ga)(Ga) and OH₂(Ga), since none was found that is clearly lower by ωB97M-V.", "ωB97M-V": 30.5, "PBE0-D3(BJ)": 25.6, "r²SCAN-D4": 28.9, "LC-ωPBE-D3(BJ)": 28.9, "ωB97M-V in C-PCM": 26.9}, {"member": "H₃O⁺ (hydrolysis)", "note": "Hydrolysis. The cluster's form has OH(Ga) and OH(Ga)(Ga) in place of the named form's O(Ga)(Ga) and OH₂(Ga), since none was found that is clearly lower by ωB97M-V.", "ωB97M-V": 48.2, "PBE0-D3(BJ)": 42.6, "r²SCAN-D4": 44.7, "LC-ωPBE-D3(BJ)": 46.6, "ωB97M-V in C-PCM": 57.6}, {"member": "HF", "note": "Binding first. The cluster's form has OH(Ga) and OH(Ga)(Ga) in place of the named form's O(Ga)(Ga) and OH₂(Ga), since none was found that is clearly lower by ωB97M-V.", "ωB97M-V": 44.9, "PBE0-D3(BJ)": 28.4, "r²SCAN-D4": 41.6, "LC-ωPBE-D3(BJ)": 36.7, "ωB97M-V in C-PCM": 42.8}, {"member": "F⁻", "note": "Binding first. The cluster's form has OH(Ga) and OH(Ga)(Ga) in place of the named form's O(Ga)(Ga) and OH₂(Ga), since none was found that is clearly lower by ωB97M-V.", "ωB97M-V": 42.8, "PBE0-D3(BJ)": 28.0, "r²SCAN-D4": 42.0, "LC-ωPBE-D3(BJ)": 35.4, "ωB97M-V in C-PCM": 42.5}, {"member": "HF₂⁻", "note": "Binding first. The cluster's form has OH(Ga) and OH(Ga)(Ga) in place of the named form's O(Ga)(Ga) and OH₂(Ga), since none was found that is clearly lower by ωB97M-V.", "ωB97M-V": 34.1, "PBE0-D3(BJ)": 24.0, "r²SCAN-D4": 32.6, "LC-ωPBE-D3(BJ)": 28.0, "ωB97M-V in C-PCM": 38.2}, {"member": "HF with H₃O⁺", "note": "Binding first. Its zero leaves out the coming together of HF and H₃O⁺ from a dilute bath, whose free energy is +21 kJ/mol by ωB97M-V at 1 mol/L, from three waters round each. The cluster's form has OH(Ga) and OH(Ga)(Ga) in place of the named form's O(Ga)(Ga) and OH₂(Ga), since none was found that is clearly lower by ωB97M-V.", "ωB97M-V": 47.9, "r²SCAN-D4": 45.9, "LC-ωPBE-D3(BJ)": 46.4}, {"member": "H₃PO₄", "note": "Binding first. The cluster's form has OH(Ga) and OH(Ga)(Ga) in place of the named form's O(Ga)(Ga) and OH₂(Ga), since none was found that is clearly lower by ωB97M-V.", "ωB97M-V": 31.8, "PBE0-D3(BJ)": 32.4, "r²SCAN-D4": 31.7, "LC-ωPBE-D3(BJ)": 32.5, "ωB97M-V in C-PCM": 32.7}, {"member": "HCl", "note": "Binding first. Its zero leaves out the coming together of Cl⁻ and H₃O⁺ from a dilute bath, whose free energy is +22 kJ/mol by ωB97M-V at 1 mol/L, from three waters round each. The cluster's form has OH(Ga) and OH(Ga)(Ga) in place of the named form's O(Ga)(Ga) and OH₂(Ga), since none was found that is clearly lower by ωB97M-V.", "ωB97M-V": 36.0, "PBE0-D3(BJ)": 29.5, "r²SCAN-D4": 35.4, "LC-ωPBE-D3(BJ)": 32.3, "ωB97M-V in C-PCM": 47.2}, {"member": "H₂O₂, keeping its O–O bond", "note": "Binding first. The cluster's form has OH(Ga) and OH(Ga)(Ga) in place of the named form's O(Ga)(Ga) and OH₂(Ga), since none was found that is clearly lower by ωB97M-V.", "ωB97M-V": 43.8, "PBE0-D3(BJ)": 45.6, "r²SCAN-D4": 38.2, "LC-ωPBE-D3(BJ)": 47.3, "ωB97M-V in C-PCM": 42.2}]}, {"quantity": "the path's highest free energy above the separate reactants at 25 °C, in kJ/mol", "methods_and_checks": ["Each cluster is a free molecule, whose name gives the bond that breaks after a dash, or as atoms 1 and 2 of its SMILES, and one step's rate isn't a film's etch rate. The functionals' values are def2-TZVPD single points by PySCF 2.15.1, in SMD water unless another continuum is named, on B3LYP-D4's structures, which a learned potential proposed, and with B3LYP-D4's vibrations. Any CCSD(T) is Psi4 1.11's DLPNO, with MP2's correction to the basis limit and ωB97M-V's solvation. The separate reactants are the cluster alone, and the etchant with its waters, each at 1 mol/L but for water, which is pure. Every method's barrier is along the path whose top is the lowest found by ωB97M-V, though it may start from a minimum beside that path, and every method's highest free energy is on that same path, which needn't be the lowest by the other methods. These calculations missed their check against measurements. ωB97M-V's barriers are 13 kJ/mol (17%) off on average for molecules in water, and order 49 of 53 clearly different pairs rightly, but its differences are about as far off as the measured ones are large. Against films' etch rates it's 27 kJ/mol (30%) off for Si, Ge and their compounds, and 44 (54%) too low for metals' oxides. It orders only 24 of 35 clear pairs of films rightly, and wrongly makes nitride faster than silica in dilute HF, and Ge slower than Si in H₂O₂.", "A metal starts with at most four neighbours here, fewer than it has in many solids, and so may react far more easily than its film. Its levels include its uptake of water, which is taken to be fast, so they aren't like for like with a nonmetal's. It can take up only the case's own few waters, which it shares with any second metal, so it may still have too few.", {"for": ["OH⁻", "H₃O⁺ (hydrolysis)"], "about": "Water's own path also runs in such a bath, so a barrier above water's doesn't mean that this etchant slows the step."}, {"for": ["HF with H₃O⁺", "HCl"], "about": "The etchant's parts start together, and the cost of bringing them together from a dilute bath is left out."}], "members": [{"member": "water", "ωB97M-V": 11.9, "PBE0-D3(BJ)": 14.3, "r²SCAN-D4": -3.8, "LC-ωPBE-D3(BJ)": 17.5, "ωB97M-V in C-PCM": 2.6}, {"member": "OH⁻", "ωB97M-V": -43.0, "PBE0-D3(BJ)": -40.2, "r²SCAN-D4": -51.4, "LC-ωPBE-D3(BJ)": -33.3, "ωB97M-V in C-PCM": -71.3}, {"member": "H₃O⁺ (hydrolysis)", "ωB97M-V": 12.8, "PBE0-D3(BJ)": 17.4, "r²SCAN-D4": 2.3, "LC-ωPBE-D3(BJ)": 21.8, "ωB97M-V in C-PCM": 17.4}, {"member": "HF", "ωB97M-V": -5.7, "PBE0-D3(BJ)": 5.6, "r²SCAN-D4": -16.5, "LC-ωPBE-D3(BJ)": 3.5, "ωB97M-V in C-PCM": -15.8}, {"member": "F⁻", "ωB97M-V": 12.2, "PBE0-D3(BJ)": 8.3, "r²SCAN-D4": -4.3, "LC-ωPBE-D3(BJ)": 19.6, "ωB97M-V in C-PCM": -6.9}, {"member": "HF₂⁻", "ωB97M-V": 9.6, "PBE0-D3(BJ)": 6.6, "r²SCAN-D4": -9.2, "LC-ωPBE-D3(BJ)": 17.6, "ωB97M-V in C-PCM": -4.4}, {"member": "HF with H₃O⁺", "ωB97M-V": -36.1, "r²SCAN-D4": -36.2, "LC-ωPBE-D3(BJ)": -13.5}, {"member": "H₃PO₄", "ωB97M-V": -13.6, "PBE0-D3(BJ)": -10.8, "r²SCAN-D4": -27.1, "LC-ωPBE-D3(BJ)": -5.1, "ωB97M-V in C-PCM": -25.5}, {"member": "HCl", "ωB97M-V": -23.3, "PBE0-D3(BJ)": -11.8, "r²SCAN-D4": -24.2, "LC-ωPBE-D3(BJ)": -10.9, "ωB97M-V in C-PCM": -24.7}, {"member": "H₂O₂, keeping its O–O bond", "ωB97M-V": 13.5, "PBE0-D3(BJ)": 24.6, "r²SCAN-D4": -4.9, "LC-ωPBE-D3(BJ)": 27.2, "ωB97M-V in C-PCM": 1.2}]}, {"quantity": "the free energy of the whole reaction with the neutral reagent, between separate molecules with no explicit water at 25 °C, in kJ/mol", "methods_and_checks": ["Each cluster is a free molecule, whose name gives the bond that breaks after a dash, or as atoms 1 and 2 of its SMILES, and one step's rate isn't a film's etch rate. The functionals' values are def2-TZVPD single points by PySCF 2.15.1, in SMD water unless another continuum is named, on B3LYP-D4's structures, which a learned potential proposed, and with B3LYP-D4's vibrations. Any CCSD(T) is Psi4 1.11's DLPNO, with MP2's correction to the basis limit and ωB97M-V's solvation. The separate reactants are the cluster alone, and the etchant with its waters, each at 1 mol/L but for water, which is pure.", "Against eight measured equilibria, ωB97M-V's net reactions are 28 kJ/mol (109%) too favourable for the four in which HF replaces a borate's OH, and 6 (47%) off on average for the rest.", {"for": ["HF"], "about": "Against the NBS tables (Wagman et al., J. Phys. Chem. Ref. Data 11, Suppl. 2, 1982), ωB97M-V in SMD hydrates a lone HF 14 kJ/mol (43%) too weakly, and a water 4 kJ/mol (16%) too strongly, which by itself makes the side with HF too high."}], "members": [{"member": "water", "note": "The form of [OH][Ga]([OH])(<-[OH2])[O][Ga](<-[OH2])([F])[F] that is used has OH(Ga) and OH(Ga)(Ga) in place of the named form's O(Ga)(Ga) and OH₂(Ga), since none was found that is clearly lower by ωB97M-V.", "ωB97M-V": 35.7, "PBE0-D3(BJ)": 41.1, "r²SCAN-D4": 40.5, "LC-ωPBE-D3(BJ)": 39.4, "CCSD(T)": 32.5, "ωB97M-V in C-PCM": 43.4}, {"member": "HF", "note": "The form of [OH][Ga]([OH])(<-[OH2])[O][Ga](<-[OH2])([F])[F] that is used has OH(Ga) and OH(Ga)(Ga) in place of the named form's O(Ga)(Ga) and OH₂(Ga), since none was found that is clearly lower by ωB97M-V.", "ωB97M-V": 4.2, "PBE0-D3(BJ)": 10.3, "r²SCAN-D4": 7.3, "LC-ωPBE-D3(BJ)": 6.9, "CCSD(T)": 3.8, "ωB97M-V in C-PCM": 16.1}, {"member": "H₃PO₄", "note": "The form of [OH][Ga]([OH])(<-[OH2])[O][Ga](<-[OH2])([F])[F] that is used has OH(Ga) and OH(Ga)(Ga) in place of the named form's O(Ga)(Ga) and OH₂(Ga), since none was found that is clearly lower by ωB97M-V.", "ωB97M-V": 8.8, "PBE0-D3(BJ)": 10.7, "r²SCAN-D4": 11.6, "LC-ωPBE-D3(BJ)": 9.7, "CCSD(T)": 6.5, "ωB97M-V in C-PCM": 12.0}, {"member": "HCl", "note": "The form of [OH][Ga]([OH])(<-[OH2])[O][Ga](<-[OH2])([F])[F] that is used has OH(Ga) and OH(Ga)(Ga) in place of the named form's O(Ga)(Ga) and OH₂(Ga), since none was found that is clearly lower by ωB97M-V.", "ωB97M-V": -22.8, "PBE0-D3(BJ)": -20.6, "r²SCAN-D4": -17.7, "LC-ωPBE-D3(BJ)": -18.0, "CCSD(T)": -24.3, "ωB97M-V in C-PCM": -10.8}, {"member": "H₂O₂, keeping its O–O bond", "note": "The form of [OH][Ga]([OH])(<-[OH2])[O][Ga](<-[OH2])([F])[F] that is used has OH(Ga) and OH(Ga)(Ga) in place of the named form's O(Ga)(Ga) and OH₂(Ga), since none was found that is clearly lower by ωB97M-V.", "ωB97M-V": 51.9, "PBE0-D3(BJ)": 58.4, "r²SCAN-D4": 54.4, "LC-ωPBE-D3(BJ)": 57.3, "CCSD(T)": 47.7, "ωB97M-V in C-PCM": 60.3}], "agreement": {"margin": 4.0, "all methods": {"on_each_member's_sign": {"agree": 4, "disagree": 0, "too_close_to_tell": 1}, "on_each_pair's_order": {"agree": 9, "disagree": 1}}, "PBE0-D3(BJ) against ωB97M-V": {"on_each_member's_sign": {"agree": 5, "disagree": 0}, "on_each_pair's_order": {"agree": 9, "disagree": 0, "too_close_to_tell": 1}, "mean_difference": 4.42, "mean_absolute_difference_as_percent_of_the_mean_size": 17.9, "mean_absolute_difference_in_changes_between_members_as_percent_of_their_mean_size": 7.2}, "r²SCAN-D4 against ωB97M-V": {"on_each_member's_sign": {"agree": 5, "disagree": 0}, "on_each_pair's_order": {"agree": 10, "disagree": 0}, "mean_difference": 3.66, "mean_absolute_difference_as_percent_of_the_mean_size": 14.8, "mean_absolute_difference_in_changes_between_members_as_percent_of_their_mean_size": 4.0}, "LC-ωPBE-D3(BJ) against ωB97M-V": {"on_each_member's_sign": {"agree": 5, "disagree": 0}, "on_each_pair's_order": {"agree": 9, "disagree": 0, "too_close_to_tell": 1}, "mean_difference": 3.5, "mean_absolute_difference_as_percent_of_the_mean_size": 14.2}, "CCSD(T) against ωB97M-V": {"on_each_member's_sign": {"agree": 4, "disagree": 0, "too_close_to_tell": 1}, "on_each_pair's_order": {"agree": 9, "disagree": 0, "too_close_to_tell": 1}, "mean_difference": -2.32, "mean_absolute_difference_as_percent_of_the_mean_size": 9.4, "mean_absolute_difference_in_changes_between_members_as_percent_of_their_mean_size": 5.1}, "ωB97M-V in C-PCM against ωB97M-V": {"on_each_member's_sign": {"agree": 5, "disagree": 0}, "on_each_pair's_order": {"agree": 9, "disagree": 1}, "mean_difference": 8.64, "mean_absolute_difference_as_percent_of_the_mean_size": 35.0, "mean_absolute_difference_in_changes_between_members_as_percent_of_their_mean_size": 12.1}}}]}